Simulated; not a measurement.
{"formula": "Bi4V2O11", "space_group": "Cm", "property": "spin–orbit splittings at the band edges", "method": {"name": "r²SCAN with spin–orbit coupling", "program": "dft", "known_error": "In our tests on 11 semiconductors with no atom heavier than tellurium, r²SCAN's split-off energies were typically 5% under the measured ones (in Carrier and Wei, arXiv:cond-mat/0403409), while its gaps are usually too narrow, and its spin splittings have had only one test against measurement (Sakano et al., arXiv:1205.3005)."}, "notes": ["The bands, and so the gap, were made self-consistent with spin–orbit coupling, with no atom moved.", "Coordinates of k are in the reciprocal axes of the conventional cell.", "The remaining notes are on the crystal's structure and ground state.", "With spin–orbit coupling a gap in r²SCAN is usually too narrow, so it needn't be nearer the real one than the gap without."], "caution": "The crystal's structure or ground state is in some doubt; see the notes after the results.", "structure": {"cell": {"a": 6.054, "b": 14.491, "c": 5.967, "beta": 101.22}, "sites": [["Bi", "4b", 0, 0.1653, 0], ["Bi", "4b", -0.0071, 0.3308, 0.5028], ["V", "2a", 0.4486, 0, 1.0067], ["V", "2a", 0.9811, 0, 0.5337], ["O", "2a", 0.0846, 0, 0.2999], ["O", "2a", 0.2053, 0, 0.7801], ["O", "2a", 0.6775, 0, 0.899], ["O", "4b", 0.2113, 0.2482, 0.8309], ["O", "4b", 0.1438, 0.234, 0.3171], ["O", "4b", 0.3372, 0.3993, 0.5449], ["O", "4b", 0.4376, 0.0995, 0.1566]], "relaxed_in": "r²SCAN", "starting_structure": "a calculated one from the Materials Project"}, "values": {"r²SCAN_gap_without_the_coupling_eV": 2.79, "r²SCAN_gap_with_the_coupling_eV": 2.57, "valence_top_at": "near k = (0, 0.08, 0)", "conduction_bottom_at": "near k = (0.26, 1, 0.26)", "valence_spin_splitting_meV": 19, "valence_spin_splitting_coefficient_α_eV_Å": 0.26, "conduction_spin_splitting_meV": 280}, "ground_state": {"method": "r²SCAN", "program": "dft", "energy_above_hull_meV_per_atom": 39, "magnetic_order": "none"}, "notes_on_the_results": {"notes": ["Without the coupling, neither edge is a threefold level that lies clear of the other bands, so no split-off energy is given.", "Spins at the valence edge: the band's two branches lie 19 meV apart. The edge lies 0.036 Å⁻¹ from Γ, where time reversal makes them meet, and 4.8 meV higher than the band there. Near Γ they part by 2αk, with a linear coefficient α of 0.26 eV Å along [0 1 0] and next to nothing across it. The spins keep mostly to one axis, roughly along [1 0 1]. Their component along it makes up 100% of their squared length, with each direction of k weighted by its splitting squared. Rashba's pattern makes up 50% of the spins' squared length, with the same weights.", "Spins at the conduction edge: the band's two branches lie 276 meV apart, with their spins along [0 1 0]. The edge is a valley away from the k-points at which time reversal makes them meet, so it has no linear coefficient. Of such points the band comes nearest to the edge at Γ, 130 meV higher, near which its branches part by 2αk, with α of 0.60 eV Å along [0 1 0], 0.29 roughly along [3 0 1], and next to nothing at right angles to both.", "The remaining notes are on the crystal's structure and ground state.", "The crystal's relaxation moved far from the starting structure.", "Such an estimate is often off by about 10 meV per atom. The estimate rests on a structure that a learned potential relaxed, and DFT didn't.", "Another structure of this formula, one from the Materials Project in space group P2_1/c, lies 34 meV per atom below the crystal.", "Without spin–orbit coupling, a wide gap in r²SCAN of an oxide of Bi is typically within about 10% of the measured edge of absorption."]}, "run_times": {"this_property": ["r²SCAN+SOC single point with band energies (17 atoms, 36 k-points, with a search for the band edges over many further k-points): 66 s on 16 vCPUs (AMD EPYC)."]}}